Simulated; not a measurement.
{"formula": "Ag2MgGeS4", "space_group": "Pmn2_1", "property": "effective masses", "method": {"name": "r²SCAN without spin–orbit coupling or phonons, as the bare bands' conductivity masses, averaged over each edge's carriers at 300 K", "program": "The DFT code and BoltzTraP2 26.3.1", "known_error": "In our tests against HSE06 with spin–orbit coupling, r²SCAN's mean masses were 8% off for the electrons of 12 semiconductors and 13% off for the holes of nine, which were mostly too light."}, "notes": ["A carrier's mass is the harmonic mean over directions.", "The distance to the next band is the least at one k-point, among the states within 0.1 eV of the edge.", "The remaining notes are on the crystal's structure and ground state.", "r²SCAN puts Cu's and Ag's filled d levels too high, so such a compound's gap is typically 0.6 to 1.1 eV too narrow, and can close."], "values": {"electron_mass_mₑ": 0.26, "electron_masses_by_direction_mₑ": {"along a": 0.24, "along c": 0.25, "along b": 0.28}, "electron_density_of_states_mass_mₑ": 0.25, "effective_density_of_conduction_states_at_300_K_per_cm3": 3.1e+18, "conduction_bottom_at": "Γ", "distance_to_the_next_conduction_band_eV": 0.77, "hole_mass_mₑ": 1.1, "hole_masses_by_direction_mₑ": {"along a": 0.48, "along c": 2.6, "along b": 4.0}, "hole_density_of_states_mass_mₑ": 1.8, "effective_density_of_valence_states_at_300_K_per_cm3": 6e+19, "valence_top_at": "Γ", "distance_to_the_next_valence_band_eV": 0.02}, "structure": {"cell": {"a": 7.688, "b": 7.071, "c": 6.581}, "sites": [["Ag", "4b", 0.2413, 0.174, 0], ["Mg", "2a", 0, 0.3541, 0.4787], ["Ge", "2a", 0, 0.6713, 0.9849], ["S", "2a", 0, 0.3826, 0.8527], ["S", "2a", 0, 0.6659, 0.3224], ["S", "4b", 0.2366, 0.8291, 0.8824]], "relaxed_in": "r²SCAN", "starting_structure": "a calculated one from the Alexandria database"}, "ground_state": {"method": "r²SCAN", "program": "dft", "energy_above_hull_meV_per_atom": 8, "magnetic_order": "none"}, "run_times": {"this_property": ["r²SCAN single point with band energies, 6 runs (16 atoms, 36 k-points): from 10 s (bands at 36 k-points) to 51 s (bands at 320 k-points) on 16 vCPUs (AMD EPYC), summing to 2.4 min.", "BoltzTraP2, band interpolation and Boltzmann transport (16 atoms, 5 bands, 330 irreducible k-points): 9 s on 4 vCPUs (AMD EPYC).", "Together these used 40 vCPU-minutes."]}}